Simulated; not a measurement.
{"formula": "Ti7NbN8", "space_group": "Fm-3m", "property": "surface energy and work function", "of": {"face": "(1 0 0)", "terminations": ["Ti3NbN4, with Ti4N4 at 2.13 Å beneath it as cut", "Ti4N4, with Ti3NbN4 at 2.13 Å beneath it as cut"]}, "method": {"name": "r²SCAN on a slab", "program": "dft", "known_error": "In our r²SCAN tests, work functions were 0.2 eV too low on average and up to 0.7 (37 faces of 16 crystals), and five elements' mean surface energies within 21% of measurement; compounds' are untested."}, "notes": ["The surface stress is rough: in our test on one face of a metal, it went from 0.8 to 1.9 N/m with the mesh and the thickness.", "The slab's two sides differ, so its energy and stress are their means, and any pair of numbers is in the order of the terminations.", "The slab is bare and stoichiometric. A learned potential (PET-OMat) chose its cut and starting positions, from which r²SCAN relaxed it, with its middle held. A reconstruction may have been missed, and no other thickness was tried."], "structure": {"cell": {"a": 8.515}, "sites": [["Ti", "4a", 0, 0, 0], ["Ti", "24d", 0, 0.25, 0.25], ["Nb", "4b", 0.5, 0.5, 0.5], ["N", "8c", 0.25, 0.25, 0.25], ["N", "24e", 0.2461, 0, 0]], "relaxed_in": "r²SCAN", "starting_structure": "an ordered model of a disordered alloy, made by putting other elements into a structure from the Materials Project or the Crystallography Open Database and relaxing it with the learned potential PET-OMat", "slab": {"atoms": 48, "thickness_A": 12.8, "surface_cell": {"a": 6.02, "b": 6.02, "gamma": 90.0}}}, "values": {"mean_surface_energy_J_per_m2": 1.49, "work_function_eV": [2.75, 2.85], "mean_tensile_surface_stress_averaged_over_directions_N_per_m": 4.0, "outer_atoms_move_out_from_slab_middle_A": [{"Ti": -0.14, "Nb": -0.14, "N": 0.06}, {"N": 0.05, "Ti": -0.13}]}, "ground_state": {"method": "r²SCAN", "program": "dft", "energy_above_hull_meV_per_atom": 27, "magnetic_order": "none"}, "notes_on_the_results": {"notes": ["The cut breaks 33.1 Ti–Ti (3.01 Å), 19.3 Ti–N (2.10 to 2.13 Å), 11.0 Ti–Nb (3.01 Å) and 2.8 Nb–N (2.16 Å) bonds per nm², for the two new faces together."]}, "run_times": {"this_property": ["The learned potential PET-OMat, first guess at the structure, which DFT may not use (16 atoms): 7 s on 4 vCPUs (Intel Xeon).", "The learned potential PET-OMat, screening and relaxations of candidate slabs, 4 runs: from 31 s (at most 112 atoms, 1 face) to 82 s (at most 112 atoms, 7 faces) on 16 vCPUs, summing to 3.6 min.", "r²SCAN relaxation in a fixed cell, 4 runs (cell with vacuum): from 32 s (48 atoms, 36 k-points, 5 steps) to 75 s (64 atoms, 30 k-points, 7 steps) on 16 vCPUs (AMD EPYC), summing to 4.0 min.", "r²SCAN single point, 4 runs (cell with vacuum): from 33 s to 86 s (both of those: 48 atoms, 81 k-points) on 16 vCPUs (AMD EPYC), summing to 4.0 min.", "r²SCAN single point, 3 runs (16 atoms): from 66 s (1,296 k-points) to 2.4 min (1,386 k-points) on 4 vCPUs (AMD EPYC), summing to 4.8 min.", "Together these used 3.4 vCPU-hours.", "These runs were for 4 cuts of its faces together."]}}